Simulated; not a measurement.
{"formula": "Ba4O3F2", "space_group": "C2/m", "property": "Seebeck coefficient against doping and temperature", "of": {"carriers": "electrons"}, "method": {"name": "Boltzmann equation at a constant relaxation time, on r²SCAN's bands with spin–orbit coupling", "program": "The DFT code and BoltzTraP2 26.3.1", "known_error": "In our only tests with gaps over 1 eV in r²SCAN, on three oxides and TiCoSb, whose gaps reach 2.2 eV, it fell short of all 14 measured coefficients, typically by a third."}, "notes": ["BoltzTraP2 interpolated the bands from 234 k-points that symmetry leaves distinct, and misses further points near the edges by about 1 meV.", "Each mass is that of one parabolic band with as many electrons and the same conductivity or Seebeck coefficient.", "The values without an axis are for grains of all orientations side by side. In so low a symmetry the axes are the conductivity's principal ones, which are found anew at each doping and temperature.", "While one sign of carrier conducts, the coefficient depends on how the relaxation time changes with energy, and not on its length. The second set of values has scattering in proportion to the density of states, which in doped crystals missed measurements by more, nearly always falling short, and sometimes had the wrong sign.", "The highest power factor is sought among the dopings of 10¹⁷ to 10²¹ per cm³ that give the coefficient the carriers' own sign, and leave the Fermi level within 0.5 eV of the gap.", "Doping only moves the Fermi level in the static crystal's bands, which is crude at 10²¹ per cm³. Phonon drag and polarons are left out, and whether the crystal can be so doped or so heated isn't calculated.", "The remaining notes are on the crystal's structure and ground state.", "The gap in r²SCAN is typically 20 to 30% too narrow, by our tests."], "structure": {"cell": {"a": 13.149, "b": 3.882, "c": 9.948, "beta": 123.81}, "sites": [["Ba", "4i", 0.2326, 0, 0.2945], ["Ba", "4i", 0.4108, 0, 0.1117], ["O", "2a", 0, 0, 0], ["O", "4i", 0.2096, 0, 0.8254], ["F", "4i", 0.3627, 0, 0.6178]], "relaxed_in": "r²SCAN", "starting_structure": "a calculated one from the Alexandria database"}, "values": {"net_doping_per_cm3": [1e+18, 1e+19, 1e+20, 1e+21], "seebeck_coefficient_microvolt_per_K": {"300 K": [-516, -322, -150, -27], "600 K": [-612, -415, -223, -56], "900 K": [-658, -460, -264, -85]}, "seebeck_coefficient_with_scattering_by_density_of_states_microvolt_per_K": {"300 K": [-425, -238, -100, -16], "600 K": [-550, -355, -177, -36], "900 K": [-610, -412, -222, -54]}, "seebeck_coefficient_by_axis_microvolt_per_K": {"best conducting": {"300 K": [-533, -337, -158, -33], "600 K": [-623, -425, -231, -65], "900 K": [-668, -469, -273, -94]}, "second": {"300 K": [-513, -320, -152, -12], "600 K": [-610, -412, -220, -38], "900 K": [-650, -451, -254, -70]}, "third": {"300 K": [-497, -303, -132, -35], "600 K": [-596, -399, -211, -63], "900 K": [-650, -452, -259, -87]}}, "conductivity_over_relaxation_time_1e18_per_ohm_m_s": {"300 K": [0.042, 0.42, 4.0, 33], "600 K": [0.039, 0.39, 3.8, 32], "900 K": [0.036, 0.36, 3.6, 30]}, "conductivity_over_relaxation_time_by_axis_1e18_per_ohm_m_s": {"best conducting": {"300 K": [0.048, 0.48, 5.0, 47], "600 K": [0.049, 0.49, 4.9, 45], "900 K": [0.048, 0.48, 4.8, 43]}, "second": {"300 K": [0.046, 0.46, 4.4, 34], "600 K": [0.042, 0.42, 4.2, 30], "900 K": [0.039, 0.38, 3.8, 28]}, "third": {"300 K": [0.032, 0.32, 2.7, 19], "600 K": [0.025, 0.25, 2.4, 19], "900 K": [0.022, 0.22, 2.2, 18]}}, "fermi_level_above_the_conduction_band_bottom_eV": {"300 K": [-0.08, -0.02, 0.06, 0.28], "600 K": [-0.23, -0.11, 0.02, 0.27], "900 K": [-0.4, -0.22, -0.03, 0.26]}, "conductivity_mass_in_electron_masses": {"300 K": [0.67, 0.67, 0.7, 0.85], "600 K": [0.72, 0.72, 0.74, 0.89], "900 K": [0.78, 0.78, 0.79, 0.95]}, "seebeck_mass_in_electron_masses": {"300 K": [1.2, 1.2, 1.3, 0.89], "600 K": [1.3, 1.3, 1.3, 0.95], "900 K": [1.2, 1.2, 1.2, 0.99]}, "highest_power_factor_over_relaxation_time_1e10_W_per_m_K2_s": {"300 K": 9.3, "600 K": 21, "900 K": 31}, "doping_at_that_power_factor_per_cm3": {"300 K": 2e+20, "600 K": 2e+20, "900 K": 3e+20}, "seebeck_coefficient_at_that_power_factor_microvolt_per_K": {"300 K": -124, "600 K": -157, "900 K": -170}, "gap_of_these_bands_eV": 3.24}, "ground_state": {"method": "r²SCAN", "program": "dft", "energy_above_hull_meV_per_atom": 60, "magnetic_order": "none"}, "notes_on_the_results": {"notes": ["The bands have a gap of 3.24 eV, against a gap of 3.28 eV without spin–orbit coupling.", "Within 0.3 eV of their bottom, the conduction bands have minima at Γ (one valley) and at the zone-boundary point k = (1, 0, 0) (one valley, 0.02 eV higher). Here k is in the reciprocal axes of the conventional cell. Valleys with a barrier of under 15 meV between them count as one."]}, "run_times": {"this_property": ["r²SCAN+SOC single point with band energies, 3 runs (9 atoms, 48 k-points): from 13 s (bands at 58 k-points) to 35 s (bands at 160 k-points) on 16 vCPUs (Intel Xeon), summing to 62 s.", "BoltzTraP2, band interpolation and Boltzmann transport (9 atoms, 11 bands, 234 irreducible k-points): 7 s on 4 vCPUs (AMD EPYC).", "BoltzTraP2, band interpolation and search for valleys (9 atoms, 11 bands, 234 irreducible k-points): 4 s on 4 vCPUs (AMD EPYC).", "Together these used 17 vCPU-minutes."]}}